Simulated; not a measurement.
{"formula": "Ni13Al4Sb2Si2O28", "space_group": "C2/m", "property": "orbital make-up of the electronic states", "method": {"name": "r²SCAN+U (U = 2.4 eV on Ni), with Löwdin's projections of the states", "program": "our DFT code", "known_error": "In our tests on eleven compounds of Cr to Ni, VASP's U, which acts on other orbitals than our DFT code's, gave the d states 1 to 9 points more of the valence edge, in one made the lowest empty state another band's, and moved the d states' centre up by up to 0.4 eV and the anion's p down by up to 0.6 in the five where those were compared, while another choice of orbitals often changes a share by 10 to 60% of itself."}, "notes": ["Our DFT code projects the states on free atoms' orbitals, made orthogonal by Löwdin's method, and our own script averages over energy, so counts and shares are approximate.", "A shell's centre is the mean energy of the middle 80% of its filled states, over all its element's atoms, and its marks are the means around their 10% and 90% points. Its count includes its share of the bonds, so a formally empty shell has one too.", "What a shell has below the lowest energy that is counted, as in the 2s bands of N, O and F, is left out, so its count can be short.", "Energies are from the valence-band top, and states are counted down to −12 eV, or −17 for Sb 5s. A shell may have gaps between its marks, so its centre is a mean and needn't be a level. Weight in a distant band can pull a mark far out, and the centre too.", "The U lowers the filled states of the shell that it acts on and raises the empty ones, so these figures depend on its size.", "The shares of the highest filled and the lowest empty state are means over any states that are degenerate with them. Those within 0.3 eV can differ, since a flatter band nearby can outweigh that state.", "The rest of the states lies in shells that aren't named, such as most elements' outer s, or in no orbital, as between the atoms. Most metals' empty p shells aren't projected on, so their neighbours' counts and shares take in part of that weight.", "These states are calculated without spin–orbit coupling, which would split Sb 5p.", "The remaining notes are on the crystal's structure and ground state.", "In our tests on oxides of divalent Mn or Ni, the gap in r²SCAN with a U was mostly too narrow, by up to 1.8 eV.", "r²SCAN+U can choose the wrong magnetic order, or give one to a crystal that really has none."], "caution": "The crystal's structure or ground state is in some doubt; see the notes after the results.", "values": {"filled_shells": {"Ni 3d": {"electrons_per_atom": 8.2, "centre_eV": -2.91, "lower_mark_eV": -5.5, "upper_mark_eV": -1.1}, "Al 3p": {"electrons_per_atom": 0.7, "centre_eV": -4.69, "lower_mark_eV": -6.2, "upper_mark_eV": -2.2}, "Sb 5s": {"electrons_per_atom": 0.7, "centre_eV": -8.52, "lower_mark_eV": -8.7, "upper_mark_eV": -5.6}, "Sb 5p": {"electrons_per_atom": 1.1, "centre_eV": -5.24, "lower_mark_eV": -6.4, "upper_mark_eV": -2.5}, "Si 3p": {"electrons_per_atom": 0.9, "centre_eV": -5.27, "lower_mark_eV": -6.5, "upper_mark_eV": -2.1}, "O 2p": {"electrons_per_atom": 5.2, "centre_eV": -3.49, "lower_mark_eV": -6.2, "upper_mark_eV": -1.0}}, "shares_within_0.3_eV_of_the_valence_band_top_percent": {"O 2p": 66, "Ni 3d": 31, "the rest": 2}, "shares_within_0.3_eV_of_the_conduction_band_bottom_percent": {"Ni 3d": 85, "O 2p": 5, "Al 3p": 1, "Si 3p": 1, "Sb 5s": 1, "the rest": 7}, "shares_of_the_highest_filled_state_percent": {"O 2p": 64, "Ni 3d": 33, "Sb 5p": 1, "the rest": 2}, "shares_of_the_lowest_empty_state_percent": {"Ni 3d": 64, "O 2p": 6, "Sb 5s": 4, "Al 3p": 1, "the rest": 24}, "other_spins_edge_below_the_valence_band_top_eV": 0.13, "other_spins_edge_above_the_conduction_band_bottom_eV": 0.15, "top_and_bottom_have_opposite_spins": false}, "structure": {"cell": {"a": 5.371, "b": 22.493, "c": 8.696, "beta": 100.6}, "sites": [["Ni", "2a", 0, 0, 0], ["Ni", "4g", 0, 0.2872, 0], ["Ni", "4g", 0, 0.4279, 0], ["Ni", "8j", 0.2168, 0.1439, 0.6405], ["Ni", "8j", 0.222, 0.4305, 0.6454], ["Al", "8j", 0.2229, 0.2852, 0.6728], ["Sb", "4g", 0, 0.1402, 0], ["Si", "4i", 0.2349, 0, 0.6892], ["O", "4i", 0.068, 0, 0.3545], ["O", "4i", 0.3108, 0, 0.8795], ["O", "8j", 0.1066, 0.2773, 0.3652], ["O", "8j", 0.1555, 0.4401, 0.3848], ["O", "8j", 0.1675, 0.1492, 0.3996], ["O", "8j", 0.196, 0.2096, 0.1172], ["O", "8j", 0.1989, 0.0749, 0.1194], ["O", "8j", 0.2204, 0.3565, 0.1223]], "relaxed_in": "r²SCAN+U (U = 2.4 eV on Ni)", "starting_structure": "a calculated one from the Materials Project"}, "ground_state": {"method": "r²SCAN+U", "program": "our DFT code", "energy_above_hull_meV_per_atom": 40, "magnetic_order": "ferrimagnetic", "kind_of_order_is_decided_in_this_method": false}, "notes_on_the_results": {"notes": ["The remaining notes are on the crystal's structure and ground state.", "The magnetic order is undecided, since the lowest states are too close to rank with confidence.", "The electrons with a U may settle in several states, and this is the lowest that a search found in this cell."]}, "run_times": {"this_property": ["Our DFT code, r²SCAN+U single point with density of states (49 atoms, 75 k-points, 847-point k-mesh for the density of states, spin-polarised): 12 min on 16 vCPUs (AMD EPYC)."]}}